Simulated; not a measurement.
{"formula": "Sr2Ni3IrGe4", "space_group": "P-4m2", "property": "magnetic moments under pressure", "method": {"name": "r²SCAN, from cells of slightly less and more volume with the shape and atoms relaxed, at 0 K", "program": "dft", "known_error": "In our tests of r²SCAN on three strongly magnetic metals, the net moment's fall with pressure was within 12% of the measured one in two of them, but three times too small in YFe₂, and in 29 crystals whose d ln m/d ln V was 1 or more, another meta-GGA found no magnetic order in half, and typically differed by a factor of two in the rest."}, "notes": ["The values leave out spin–orbit coupling."], "caution": "The crystal's structure or ground state is in some doubt; see the notes after the results.", "values": {"log_moment_slope_with_log_volume": null, "hydrostatic_bulk_modulus_GPa": 97.7}, "structure": {"cell": {"a": 4.146, "c": 10.193}, "sites": [["Sr", "2g", 0, 0.5, 0.2565], ["Ni", "1a", 0, 0, 0], ["Ni", "2g", 0, 0.5, 0.6217], ["Ir", "1b", 0.5, 0.5, 0], ["Ge", "1c", 0.5, 0.5, 0.5], ["Ge", "1d", 0, 0, 0.5], ["Ge", "2g", 0, 0.5, 0.8691]], "relaxed_in": "r²SCAN", "starting_structure": "a calculated one from the Alexandria database"}, "ground_state": {"method": "r²SCAN", "program": "dft", "energy_above_hull_meV_per_atom": 38, "magnetic_order": "ferromagnetic", "kind_of_order_is_decided_in_this_method": false}, "notes_on_the_results": {"notes": ["With 2% less and more volume (steps of 0.02 in ln V), and the shape and atoms relaxed, in the same magnetic order, the pressure changes by +2.05 and −1.86 GPa, which is a bulk modulus of 97.7 GPa. Each 1% of volume changes a by 0.36% and c by 0.28%.", "The moments are too weak for a slope, at 0.043 μB per atom. From the squeezed cell to the stretched one, the integral of the spin density's size is 0.029, 0.043 and 0.051 μB per atom.", "The remaining notes are on the crystal's structure and ground state.", "The magnetic order is undecided, since the lowest states are too close to rank with confidence. DFT often gives a metal weak moments that the real one lacks, so this one's may not be real."]}, "run_times": {"this_property": ["r²SCAN relaxation in a fixed cell, 7 runs (10 atoms, 486 k-points, spin-polarised): from 28 s (2 steps) to 72 s (5 steps) on 16 vCPUs (AMD EPYC), summing to 5.1 min."]}}